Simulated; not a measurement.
{"formula": "Y6SnSb5", "space_group": "C2/m", "property": "optical response and colour of a metal", "method": {"name": "r²SCAN+rVV10", "program": "dft", "known_error": "In our tests on 21 metals, its reflectance near 633 nm missed the measured one by 4 percentage points in the median, but by 19 to 28 in copper, TiN and AuAl₂, and in an earlier test by 38 in VN."}, "notes": ["The spectrum is that of independent particles, without local fields or spin–orbit coupling. The free electrons' damping isn't calculated, but taken as 0.1 eV. The transitions between bands are smeared by 0.1 eV, and their lifetimes, which would smooth peaks and dips, are left out.", "A reflectance is a flat surface's at normal incidence, and the colour is that of its mirror reflection in daylight. They and ε are means over polarisations. The film is free-standing and has that mean ε, and the sunlight is AM1.5G. The sphere is far smaller than the wavelength, and a value for a range is a mean over photon energy. The dip is the lowest clear local minimum from 390 to 750 nm, and its place is only rough.", "The lowest plasmon is taken as the first energy at which ε₁ rises through zero with an ε₂ under 2, or under 5 if that zero is sharp. The strongest peak of energy loss can lie far higher. Over 8 eV ε₁ often grazes zero, so the plasmon can be many eV wide, and another zero could have counted. Its energy hasn't been tested against measurement."], "structure": {"cell": {"a": 7.574, "b": 13.128, "c": 7.573, "beta": 109.47}, "sites": [["Y", "4i", 0.25, 0, 0.7499], ["Y", "8j", 0.2502, 0.3333, 0.7507], ["Sn", "2a", 0, 0, 0], ["Sb", "2d", 0, 0.5, 0.5], ["Sb", "4g", 0, 0.3335, 0], ["Sb", "4h", 0, 0.1672, 0.5]], "relaxed_in": "r²SCAN+rVV10", "starting_structure": "a calculated one from the Alexandria database"}, "values": {"unscreened_plasma_energy_of_free_electrons_eV": 2.77, "polarisation_of_plasmon_and_onset": "none, as they are those of the mean ε", "lowest_plasmon_eV": 14.84, "interband_onset_eV": null, "reflectance_percent": {"450 nm": 36, "550 nm": 33, "633 nm": 34, "650 nm": 34}, "permittivity_at_633_nm": {"ε1": 5.1, "ε2": 8.9}, "dip_in_reflectance": {"wavelength_nm": 570, "reflectance_percent": 33}, "interband_ε2": {"0.5 eV": 30, "0.75 eV": 20, "1 eV": 14, "1.25 eV": 12, "1.5 eV": 11, "2 eV": 8.6, "3 eV": 10, "5 eV": 9.8}, "colour_CIELAB": {"L*": 65, "a*": 1, "b*": -3, "C*": 4}, "sunlight_absorbed_by_an_opaque_piece_percent": 60, "daylight_through_a_10_nm_film_percent": 44, "width_of_hyperbolic_range_eV": 0.0, "absorption_of_a_small_sphere_in_water_um2_per_um3": {"400 to 700 nm": 14, "700 to 1350 nm": 8.8}, "mean_interband_ε2_from_800_to_2500_nm": 16}, "ground_state": {"method": "r²SCAN+rVV10", "program": "dft", "energy_above_hull_meV_per_atom": 47, "magnetic_order": "none"}, "notes_on_the_results": {"notes": ["The mean ε₁ first rises through zero at 0.93 eV, but with an ε₂ of 15 that is too damped to count as a plasmon. The lowest zero that is sharp, or has little loss, is the plasmon at 14.84 eV.", "Up to 8 eV, the mean ε₂ of the transitions between bands has local peaks of 30 at 0.5 eV, 11 at 4.3 eV and 8.4 at 7.0 eV. It is already over 1 at 0.3 eV, the lowest energy that is looked at, so no onset is given. A clear window, in which it stays under 1 just above the plasmon, is looked for only where the plasmon lies under 5 eV.", "The absorption of a small sphere of it in water has no strong, clear peak between 0.5 and 5 eV, but rises to 52 μm² per μm³ by 5 eV. The sphere's plasmon needs ε₁ near −3.5 and a small ε₂.", "From 4.61 eV to 4.84 eV, ε₁ is negative for one polarisation and positive for another, and that is the widest of several such stretches. But to count as hyperbolic it has to be larger in size than ε₂ in both, and no such range is 0.05 eV wide. Within that stretch it comes nearest at 4.72 eV, where ε is −0.31 + 9.9i along b and 0.60 + 10i nearly perpendicular to the ab plane."]}, "run_times": {"this_property": ["r²SCAN+rVV10 single point with independent-particle optics (12 atoms, 192 k-points, 48-point k-mesh for the optics, 204 bands, k·p interpolation between the k-points): 62 s on 16 vCPUs (AMD EPYC)."]}}